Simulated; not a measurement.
{"material": "I4/m Nb₅Te₄(100) on P6₃/mmc Zr(10-11)", "family": "joints between two conductors", "design": {"substrate": "Zr", "film": "Nb5Te4", "fit": 1}, "method": "One abrupt interface between two stoichiometric slabs in vacuum, at 0 K, with the film strained to the substrate. Indices are on the axes of each space group's standard setting. Each crystal was relaxed beforehand in r²SCAN+rVV10 in VASP. The learned potential PET-MAD ranked its faces and endings, and with D3 chose the arrangement, and but for magnetic metals and some other magnets set the film's thinning and inner displacements and each slab's far face, which DFT holds as they are. r²SCAN+rVV10 in our DFT code (PAW, 480 eV, dipole correction) relaxed up to 6 Å on each side of the interface, and the same atoms of each slab alone, for up to three pairs of endings. The values are those of the pair with the highest work of separation less the cost of its two cuts, which is the potential's less what the bare slabs gain in DFT.", "check_against_measurements": {"summary": "The works were compared with published values for 30 pairs. The 6 pairs of solid elements, whose values rest on estimated surface energies, were 0.27 J/m² off (root mean square), but the 24 of a metal on a carbide, nitride or boride, mostly measured as liquid drops and then raised by 28% (the median by which the solid metals' calculated surface energies exceed their liquids' measured surface tensions), were 1.3 J/m² too high on average, and their differences hardly beat predicting none (1.15 against 1.26 J/m²). The work functions of 41 faces, nearly all of elements, were 0.31 eV off, and 0.11 eV too low on average. Works between other compounds, and the distance, are unchecked. About a fifth of the library was added after this comparison: most of its magnets, ordered alloys and semimetals, every crystal of over 24 atoms, and those with Pr, Nd or a noble gas.", "properties": {"work of separation": {"bar": "missed, with an error in a change of 1.18 J/m², against a bar of 0.45 and 1.44 for predicting no change", "least_change_taken_as_resolved": "1.45 J/m²"}, "contact potential": {"bar": "missed, with an error in a change of 0.41 eV, against a bar of 0.30 and 0.82 for predicting no change", "least_change_taken_as_resolved": "0.45 eV"}}}, "warnings": ["Nothing tests how far the two crystals would react in time, or whether this interface could be grown. Other faces, endings or oxygen contents can give very different values."], "caution": "Some of these results are doubtful; see the notes after them.", "substrate": {"formula": "Zr", "space_group": "P6_3/mmc", "lattice_lengths_A": [3.236, 3.236, 5.14], "face": "(10-11)", "cells_in_the_ending": 1, "outer_planes_before_relaxing": "Zr, Zr at 0.4 Å, Zr at 2.5 Å, Zr at 2.9 Å", "bare_work_function_eV": 3.84}, "film": {"formula": "Nb5Te4", "space_group": "I4/m", "lattice_lengths_A": [10.336, 10.336, 3.685], "face": "(100)", "cells_in_the_ending": 1, "outer_planes_before_relaxing": "Te, Nb at 1.0 Å, Nb at 1.7 Å, Te at 2.3 Å", "on_the_relaxed_bare_face": "each element's outermost atom lies at a depth of 0.0 Å for Te and 1.6 Å for Nb", "note": "The lattice lengths are the unstrained crystal's, and the bare levels the strained film's.", "bare_work_function_eV": 4.02}, "fit": "2 cells of Nb₅Te₄(100) on 4 of Zr(10-11), with [001] along [01-1-1], in 75.8 Å² and 94 atoms; the film is strained by +4.5% and −4.8% in the plane and +0.8% along its normal", "values": {"work_of_separation_J_per_m2": 1.66, "shortest_distance_across_A": 2.76, "contact_potential_eV": 0.17}, "standard_errors": {}, "definitions": {"work_of_separation_J_per_m2": "The energy to part the interface into two relaxed slabs, with the film still strained.", "shortest_distance_across_A": "The shortest distance between an atom of the substrate and one of the film.", "contact_potential_eV": "The film's work function less the substrate's, on the bare faces that join."}, "search": ["the learned potential PET-MAD, with D3's dispersion, relaxed 32 placings, and has a work of separation of 2.01 J/m² for this one", "Zr ends, before relaxing and in one cell of its face, in Zr, Zr at 0.4 Å, Zr at 2.5 Å, Zr at 2.9 Å", "Nb₅Te₄ ends, before relaxing and in one cell of its face, in Te, Nb at 1.0 Å, Nb at 1.7 Å, Te at 2.3 Å"], "other_endings": [], "bonding": "shortest distance across 2.76 Å (Te–Zr, the film's atom first); contacts within 1.17 times their covalent radii and 0.7 Å of both atoms' shortest: Te–Zr 19.8 per nm² at 2.76–3.59 Å, Nb–Zr 6.6 per nm² at 3.09–3.42 Å", "structure": {"cell_A": [[-4.854, 5.855, 0.0], [-8.091, -5.855, 0.0], [0.0, 0.0, 40.96]], "symbols": "Zr Zr Zr Zr Zr Zr Zr Zr Zr Zr Zr Zr Zr Zr Zr Zr Zr Zr Zr Zr Zr Zr Zr Zr Zr Zr Zr Zr Zr Zr Zr Zr Zr Zr Zr Zr Zr Zr Zr Zr Te Nb Nb Te Nb Te Nb Nb Te Te Nb Nb Te Nb Te Nb Nb Te Te Nb Nb Te Nb Te Nb Nb Te Te Nb Nb Te Nb Te Nb Nb Te Te Nb Nb Te Nb Te Nb Nb Te Te Nb Nb Te Nb Te Nb Nb Te", "substrate_atoms": 40, "positions_from_the_learned_potential_A": [[-9.72, 1.28, 6.6], [-4.86, -1.34, 6.99], [-8.08, 2.52, 8.87], [-3.24, -0.17, 9.36], [-4.85, -2.0, 11.39], [-8.09, 1.15, 11.8], [-3.31, -0.69, 13.86], [-4.78, -3.38, 14.34], [-8.02, 0.86, 16.62], [-7.39, 3.86, 16.56], [-6.48, 1.28, 6.6], [-6.48, 4.51, 6.99], [-4.85, 2.52, 8.87], [-4.86, 5.69, 9.36], [-6.47, 3.85, 11.39], [-4.85, 1.15, 11.8], [-4.89, 5.31, 13.77], [-6.44, 2.46, 14.18], [-4.88, 0.77, 16.3], [-4.1, 3.88, 16.2], [-3.24, 1.28, 6.6], [-11.34, -1.34, 6.99], [-9.7, -3.33, 8.87], [-9.71, -0.17, 9.36], [-3.24, 3.85, 11.39], [-1.62, 1.15, 11.8], [-9.8, -0.62, 14.13], [-3.22, 2.44, 13.97], [-1.64, 0.96, 16.06], [-9.05, -2.01, 16.95], [-8.1, -4.57, 6.6], [-8.1, -1.34, 6.99], [-6.46, -3.33, 8.87], [-6.47, -0.17, 9.36], [-8.09, -2.0, 11.39], [-11.33, 1.15, 11.8], [-6.54, -0.64, 14.03], [-7.92, -3.29, 14.32], [-11.29, 0.87, 16.67], [-5.72, -2.05, 16.89], [-3.82, 1.85, 34.36], [-1.32, 1.44, 32.9], [-3.26, -0.13, 32.31], [-9.11, -1.72, 31.88], [-3.21, 2.36, 31.01], [-5.49, 0.53, 30.56], [-8.66, -3.83, 29.94], [-2.96, 0.13, 29.18], [-6.5, -2.45, 28.82], [-2.72, 2.75, 28.16], [-6.29, 0.15, 27.8], [-11.08, 1.19, 27.04], [-3.74, -0.26, 26.51], [-6.02, -2.05, 25.88], [-8.3, -3.85, 25.24], [-5.82, 0.56, 24.72], [-10.61, 1.61, 23.95], [-3.58, 1.96, 23.69], [-5.55, -1.65, 22.89], [-9.02, -4.27, 22.58], [-3.31, -0.27, 21.97], [-8.94, -1.73, 21.2], [-5.58, 5.12, 20.87], [-8.74, 2.63, 18.96], [-8.81, -3.95, 19.5], [-3.22, -0.45, 19.19], [-5.39, 5.34, 18.15], [-6.25, 4.77, 34.36], [-3.74, 4.37, 32.9], [-5.69, 2.79, 32.31], [-6.68, -4.64, 31.88], [-5.64, 5.29, 31.01], [-7.92, 3.45, 30.56], [-11.09, -0.9, 29.94], [-5.39, 3.06, 29.18], [-8.93, 0.48, 28.82], [-0.29, -0.18, 28.16], [-3.86, -2.78, 27.8], [-8.65, -1.74, 27.04], [-6.17, 2.67, 26.51], [-8.45, 0.88, 25.88], [-10.73, -0.92, 25.24], [-3.39, -2.37, 24.72], [-8.18, -1.32, 23.95], [-6.02, 4.87, 23.7], [-8.0, 1.28, 22.9], [-11.47, -1.28, 22.62], [-5.78, 2.63, 21.98], [-6.51, -4.68, 21.11], [-3.24, 2.31, 20.88], [-6.17, -0.09, 18.99], [-11.08, -1.17, 19.42], [-5.82, 2.73, 19.17], [-3.16, 2.16, 18.15]], "relaxed_positions_A": [[-9.72, 1.28, 6.6], [-4.86, -1.34, 6.99], [-8.08, 2.52, 8.87], [-3.24, -0.17, 9.36], [-4.85, -2.0, 11.39], [-8.09, 1.15, 11.8], [-3.27, -0.67, 13.85], [-4.73, -3.36, 14.34], [-7.89, 0.82, 16.62], [-7.36, 3.93, 16.55], [-6.48, 1.28, 6.6], [-6.48, 4.51, 6.99], [-4.85, 2.52, 8.87], [-4.86, 5.69, 9.36], [-6.47, 3.85, 11.39], [-4.85, 1.15, 11.8], [-4.86, 5.3, 13.76], [-6.41, 2.46, 14.18], [-4.8, 0.73, 16.32], [-4.11, 3.9, 16.21], [-3.24, 1.28, 6.6], [-11.34, -1.34, 6.99], [-9.7, -3.33, 8.87], [-9.71, -0.17, 9.36], [-3.24, 3.85, 11.39], [-1.62, 1.15, 11.8], [-9.8, -0.58, 14.14], [-3.22, 2.46, 13.98], [-1.57, 1.02, 16.04], [-9.1, -1.96, 16.98], [-8.1, -4.57, 6.6], [-8.1, -1.34, 6.99], [-6.46, -3.33, 8.87], [-6.47, -0.17, 9.36], [-8.09, -2.0, 11.39], [-11.33, 1.15, 11.8], [-6.51, -0.64, 14.01], [-7.84, -3.29, 14.34], [-11.1, 0.9, 16.73], [-5.77, -1.97, 16.91], [-3.91, 1.79, 34.42], [-1.4, 1.39, 32.95], [-3.35, -0.19, 32.37], [-9.19, -1.77, 31.94], [-3.3, 2.3, 31.06], [-5.57, 0.47, 30.62], [-8.75, -3.88, 30.0], [-3.05, 0.07, 29.24], [-6.59, -2.5, 28.88], [-2.8, 2.69, 28.22], [-6.38, 0.09, 27.86], [-11.17, 1.14, 27.09], [-3.83, -0.31, 26.57], [-6.11, -2.1, 25.94], [-8.39, -3.9, 25.3], [-5.9, 0.5, 24.78], [-10.69, 1.55, 24.01], [-3.71, 1.88, 23.7], [-5.62, -1.69, 22.94], [-9.12, -4.29, 22.65], [-3.44, -0.32, 21.93], [-9.0, -1.74, 21.31], [-5.62, 5.12, 20.88], [-8.78, 2.58, 18.9], [-8.81, -3.87, 19.53], [-3.12, -0.48, 19.21], [-5.31, 5.45, 18.16], [-6.34, 4.72, 34.42], [-3.83, 4.32, 32.95], [-5.77, 2.74, 32.37], [-6.77, -4.7, 31.94], [-5.72, 5.23, 31.06], [-8.0, 3.4, 30.62], [-11.17, -0.95, 30.0], [-5.47, 3.0, 29.24], [-9.02, 0.43, 28.88], [-0.38, -0.24, 28.22], [-3.95, -2.84, 27.86], [-8.74, -1.79, 27.09], [-6.25, 2.61, 26.57], [-8.54, 0.83, 25.94], [-10.81, -0.98, 25.3], [-3.48, -2.42, 24.78], [-8.27, -1.38, 24.01], [-6.14, 4.8, 23.69], [-8.06, 1.25, 22.95], [-11.54, -1.35, 22.68], [-5.87, 2.57, 21.92], [-6.58, -4.71, 21.21], [-3.27, 2.26, 20.88], [-6.05, -0.03, 19.15], [-11.04, -1.19, 19.44], [-5.81, 2.85, 19.2], [-3.15, 2.17, 18.16]], "largest_force_eV_per_A": 0.072}, "notes_on_the_results": {"warnings": ["The joined cell has rearranged, moving an atom of Te in Nb₅Te₄ by 1.7 Å, and another search could end elsewhere.", "The crystals have begun to react or mix, and the values include that. These atoms have lost at least half of their shortest bonds to their own crystal, and are bonded to the other: 2 Te of Nb₅Te₄ (from Nb to Zr)."]}, "run_times": ["structure search with the learned potential PET-MAD and D3 (94 atoms): 245 s on 16 vCPUs (AMD EPYC).", "r²SCAN+rVV10 relaxation of a slab in our DFT code, 3 runs (40 to 94 atoms): 36 to 252 s each on 16 vCPUs (AMD EPYC).", "r²SCAN+rVV10 single point of a slab in our DFT code, 3 runs (40 to 94 atoms): 46 to 242 s each on 16 vCPUs (AMD EPYC)."]}